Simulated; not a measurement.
{"formula": "Pb2SmAl3O8", "space_group": "Pn-3m", "property": "point defect", "of": {"defect": "Bi on Pb's site"}, "method": {"name": "HSE06 supercell at one k-point, with the atoms held where r²SCAN left them after a search in PBEsol, and corrected for its size", "program": "VASP 6.6.1, with our DFT code for the band gap and the permittivities, and pydefect 0.10.1 for the correction"}, "notes": ["Charges from +1 to −1 were calculated, in a supercell of 56 atoms whose images lie 9.5 Å apart. There, at one mean-value k-point, away from Γ, VASP relaxed ten defect structures with PBEsol, and then, with r²SCAN, the best at each charge that the defect held. A relaxation stops, often at its first step in the second functional, once it is predicted to gain under 4 meV more in the first or 8 meV in the second, and that gain is counted. One that runs out of steps may have up to 50 meV left. The size correction (after Kumagai and Oba) uses a static permittivity of 14.6.", "Spin–orbit coupling is left out, and could move a level in the 6p shell of Bi by half an eV or more, though hardly one in its 6s shell.", "No charge more positive than +1 was calculated, so this Bi was never pentavalent, and a level may be missing low in the gap. Only the nearest neighbours are listed, so longer bonds may be left out.", "The remaining notes are on the crystal's structure and ground state.", "Sm is calculated as trivalent, with its 4f electrons held in the core, so their moment and levels are left out. Its PAW file is pslibrary's, regenerated with an added f projector that was set by agreement with VASP.", "Sm's empty 4f level may really lie below the conduction band, and narrow the gap.", "The gap in r²SCAN is usually too narrow, unless a real 4f level lies inside it.", "With spin–orbit coupling a gap in r²SCAN is usually too narrow, so it needn't be nearer the real one than the gap without.", "The ground state's values with spin–orbit coupling are our DFT code's without it, plus the changes that VASP finds in r²SCAN, since our DFT code can't add it with our PAW files that hold 4f electrons in the core."], "caution": "Some of these results are doubtful; see the notes after them.", "values": {"host_band_gap_eV": 4.07, "stable_charges": [1, 0, -1], "further_charges_may_be_stable": true, "transition_levels": [{"charges": "+1/0", "above_valence_band_eV": 3.25, "below_conduction_band_eV": 0.83}, {"charges": "0/-1", "above_valence_band_eV": 3.35, "below_conduction_band_eV": 0.72}]}, "structure": {"origin_choice": 2, "cell": {"a": 9.506}, "sites": [["Pb", "8e", 0.3832, 0.3832, 0.3832], ["Sm", "4b", 0, 0, 0], ["Al", "12f", 0.5, 0.25, 0.75], ["O", "8e", 0.1404, 0.1404, 0.1404], ["O", "24k", 0.0928, 0.0928, 0.7642]], "relaxed_in": "r²SCAN", "starting_structure": "a measured one from the Crystallography Open Database"}, "ground_state": {"method": "r²SCAN", "program": "our DFT code", "energy_above_hull_meV_per_atom": 18, "magnetic_order_without_4f_moments": "none"}, "notes_on_the_results": {"notes": ["The perfect crystal gains by a distortion that a defect or a carrier set off in another calculation, so it is probably unstable at 0 K, and these numbers are for the undistorted form.", "VASP then ran HSE06 on three of the defect's structures and on the perfect cell, with the atoms held. Those are the states that were stable in r²SCAN or might become so, and the hybrid hasn't tested any other charge. The valence-band top is the perfect cell's highest level, moved by r²SCAN's step from its k-point to the true top, and the gap of 4.1 eV is HSE06's by our DFT code. These values leave out spin–orbit coupling, which narrows the ground state's gap by 0.46 eV. The 4f electrons of Sm are held in the core, so any band edge, level or trapping that they would bring is left out.", "As the Fermi level rises through the gap, the defect's charge goes from +1 to 0, then −1. (+1/0) lies 3.25 eV above the valence-band top and 0.83 eV below the conduction-band bottom. (0/−1) lies 3.35 eV above the valence-band top and 0.72 eV below the conduction-band bottom.", "Counting from the valence-band top, the study from r²SCAN's energies, in the same gap, has (+1/0) at 3.20 eV; (0/−1) at 3.34 eV.", "At a charge of +1, it has 3 O at 2.14 Å, where Pb had 3 O at 2.33 Å. At a charge of 0, with one unpaired electron and 76% of the atoms' spin on one Bi, it has 2 O at 2.23 Å, where Pb had 3 O at 2.33 Å (of which 1 O is now 2.75 Å away), and lies 0.5 Å off the site. At a charge of −1, it has 4 O at 2.30 to 2.79 Å, where Pb had 3 O at 2.33 Å (of which 1 O is now 3.29 Å away), and lies 0.8 Å off the site.", "The charge 0 is stable by only 0.05 eV, which is within this method's error, so it may not be stable at all. In such a compound of Pb, HSE06's gap may be too wide as well as too narrow, and the levels' depths err with it.", "The remaining notes are on the crystal's structure and ground state.", "The ground state's band edges weren't searched for again with spin–orbit coupling, so its gap with that may be too wide."], "on_the_method": {"known_error": "Twenty donors' levels were 0.13 eV from measured ones on average, but the eight deeper than 0.1 eV were 0.3 off and the worst 1.2."}}, "run_times": {"this_property": ["Our DFT code, r²SCAN single point (56 atoms, 3×3×3 k-mesh): 30 s on 4 vCPUs (Intel Xeon).", "Our DFT code, HSE06 single point with band energies (56 atoms, 2×2×2 k-mesh, bands at 1 k-point): 3.1 min on 32 vCPUs (Intel Xeon).", "Our DFT code, r²SCAN single point with band energies (56 atoms, 3×3×3 k-mesh, bands at 4 k-points): 13 s on 16 vCPUs (Intel Xeon).", "Our DFT code, r²SCAN DFPT Γ-point phonons, permittivity and Born charges with their ground state (56 atoms, 3×3×3 k-mesh): 25 min on 16 vCPUs (AMD EPYC).", "pydefect, finite-size charge corrections, 11 runs: 1 to 3 s each on 4 vCPUs (AMD EPYC), summing to 21 s.", "Its runs, timed or not, include those on the perfect crystal, and the semilocal search for the defect's structures."]}}